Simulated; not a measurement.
{"formula": "HgPdBr6", "space_group": "C2/m", "property": "relaxed structure and formation energy", "method": {"name": "r²SCAN+rVV10", "program": "dft", "known_error": "On layered crystals in our tests, it missed measured formation enthalpies by 0.08 eV per atom and volumes by 1.9% on average. Its competing phases and elements may have used any of our builds. Put on one zero, their energies agreed within 0.13 meV per atom in nine of ten, but about one magnetic run in fifty ended in another state."}, "notes": ["A learned potential took the relaxation's first steps, and DFT finished it. No distortion of lower symmetry was looked for, except any that an order of spins or orbitals brings, so the crystal may be unstable against one.", "The values with spin–orbit coupling rest on a further run, with no atom moved. All the others leave it out.", "The hull is built from a list of measured and predicted phases of these elements, in the same method. Most of those were relaxed by a learned potential and then loosely by DFT, which in a few left the potential's cell as it was.", "In our tests the cohesive energies of 22 transition metals missed by 0.4 eV per atom on average, and a compound carries its elements' errors in proportion.", "A label such as Br1 counts that element's sites, in the structure's order.", "Our list of phases has no other structure of this formula, so none was compared."], "caution": "Some of these results are doubtful; see the notes after them.", "structure": {"cell": {"a": 6.727, "b": 10.723, "c": 6.593, "beta": 109.99}, "sites": [["Hg", "2a", 0, 0, 0], ["Pd", "2d", 0, 0.5, 0.5], ["Br", "4i", 0.2689, 0, 0.7255], ["Br", "8j", 0.2226, 0.3345, 0.7347]], "relaxed_in": "r²SCAN+rVV10", "before_relaxation": {"source": "a calculated one from the Alexandria database", "space_group": "C2/m", "cell": {"a": 6.996, "b": 11.095, "c": 6.901, "beta": 111.79}, "sites": [["Hg", "2a", 0, 0, 0], ["Pd", "2d", 0, 0.5, 0.5], ["Br", "4i", 0.281, 0, 0.7182], ["Br", "8j", 0.2262, 0.3399, 0.7313]]}}, "values": {"formation_energy_eV_per_atom": -0.324, "energy_above_hull_meV_per_atom": 55, "cohesive_energy_eV_per_atom": 2.08, "band_gap_eV": 0.51, "gap_is_direct": false, "least_direct_gap_eV": 0.61, "density_g_per_cm3": 5.84, "volume_Å3_per_atom": 27.93, "magnetic_order": "none", "formation_energy_with_spin_orbit_eV_per_atom": -0.322, "band_gap_with_spin_orbit_eV": 0.49, "least_direct_gap_with_spin_orbit_eV": 0.56, "dimensions_of_bonding": 2, "is_polar": false, "nearest_neighbours_Å": {"Pd–Br": 2.49, "Hg–Br": 2.73}, "neighbours": {"Hg": "6 Br (4 at 2.73 and 2 at 2.96 Å) [HgBr₆ octahedron, angles 81 to 99°]", "Pd": "6 Br at 2.49 Å [PdBr₆ octahedron]", "Br1": "1 Pd at 2.49 Å and 1 Hg at 2.96 Å (Pd–Br–Hg 179°)", "Br2": "1 Pd at 2.49 Å and 1 Hg at 2.73 Å (Pd–Br–Hg 94°)"}, "shortest_distances_of_other_pairs_Å": {"Hg–Pd": 3.82}, "lowest_mixture_of_other_formulas": [{"formula": "PdBr3", "space_group": "C2/c", "share_of_atoms": 0.5, "formation_energy_eV_per_atom": -0.351, "structure_is_by_analogy": true}, {"formula": "HgBr2", "space_group": "Cmc2_1", "share_of_atoms": 0.375, "formation_energy_eV_per_atom": -0.542, "structure_is_from": "the Materials Project"}, {"formula": "Br2", "share_of_atoms": 0.125}], "energy_above_that_mixture_meV_per_atom": 55}, "notes_on_the_results": {"notes": ["With a gap as narrow as this crystal's, r²SCAN+rVV10 can put the wrong valley lowest, as it does in Ge.", "Through its 6 Br, Hg shares edges with 2 Pd, and corners with 2 Pd. Through its 6 Br, Pd shares edges with 2 Hg, and corners with 2 Hg.", "The strongest bonds, judged by their lengths, form layers, and the shortest contact between those is Br–Br at 3.60 Å.", "The formation energy is relative to solid Hg, fcc Pd (ferromagnetic in r²SCAN+rVV10, unlike the real metal; the moments lower that metal by about 10 meV per Pd atom) and solid Br₂.", "No moments survive from a start with parallel spins.", "The band gap is indirect, from the zone-boundary point k = (0, 1, 0) to a point near k = (0.29, 0, −0.29). The least direct gap lies at a point near k = (0.32, 0, −0.31). Here k is in the reciprocal axes of the conventional cell.", "In our tests on compounds of Rh, Ir, Pd, Pt or Au with oxygen or a halogen, so narrow a gap in r²SCAN+rVV10 was typically 45 to 65% narrower than HSE06's, which may itself be too wide."]}, "run_times": {"relaxation_and_ground_state": ["The learned potential PET-MAD, first guess at the structure, which DFT may not use (8 atoms): 18 s on 4 vCPUs (AMD EPYC).", "r²SCAN+rVV10 single point, 3 runs (8 atoms): from 11 s (63 k-points) to 18 s (192 k-points) on 4 vCPUs (Intel Xeon), summing to 42 s.", "r²SCAN+rVV10 relaxation, 2 runs (8 atoms): 8 s (84 k-points, 7 steps) and 18 s (180 k-points, 2 steps) on 16 vCPUs (Intel Xeon).", "r²SCAN+rVV10 single point with band energies, 2 runs (8 atoms, 96 k-points): 11 s (bands at 88 k-points) and 19 s (bands at 151 k-points) on 16 vCPUs (Intel Xeon).", "r²SCAN+rVV10 single point with band energies (8 atoms, 96 k-points, bands at 12 k-points): 14 s on 4 vCPUs (Intel Xeon).", "r²SCAN+rVV10+SOC single point with band energies (8 atoms, 63 k-points, bands at 13 k-points): 22 s on 16 vCPUs (Intel Xeon).", "Together these used 26 vCPU-minutes."]}}